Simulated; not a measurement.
{"material": "amorphous Mg₀.₈Al₀.₂O₁.₁ on Si", "family": "amorphous insulators on silicon, germanium and other cubic channels", "design": {"channel": "Si", "host": "Mg", "guest": "Al", "share": 0.2, "nitrogen": 0}, "what": "band alignment of amorphous Mg₀.₈Al₀.₂O₁.₁ and Si(001), as the mean of 10 stacks", "method": "A stack is periodic, with two abrupt interfaces on Si(001), and has no native oxide, interlayer, hydrogen or fixed charge. The insulator has just enough extra anions to take the electrons of the faces' cut bonds. The insulator was melted and quenched between the faces by the learned potential PET-MAD, with every mass set to 25 u, under restraints that keep the channel whole, its back bonds free of anions, the anions apart and the film unpolarised. Then r²SCAN relaxed it for up to about eight steps at one k-point, with the channel's inner planes held, and lined up the two sides by the potentials at their atoms. The insulator's edges are medians over 6 cells of the glass alone, which PET-MAD quenched and r²SCAN relaxed. They are from PBE0 with 1/ε∞ of exact exchange, in one snapshot of PET-MAD's zero-point and 300 K vibrations. The channel's edges are HSE06's at r²SCAN's lattice, with the valence edge raised as spin–orbit coupling raises r²SCAN's. The code is our DFT code, but for the channel's lattice and spin–orbit shift and the glass's ε∞, which are VASP's. The optical permittivity is from r²SCAN in VASP.", "check_against_measurements": {"summary": "This method failed its check, against internal photoemission from one group on 12 channels and photoemission from seven groups on silicon. Between channels, a change in the insulator's conduction edge over the channel's valence edge was 0.68 eV off (root mean square), where 0.5 was allowed and predicting no change gives 0.70. A change of insulator was 0.69 eV off for electrons, against 0.64, and 0.87 for holes, against 0.92. Without silica, both were about twice as far off as predicting no change. Against internal photoemission, the conduction edges of insulators other than silica lay 0.5 eV too low on silicon, on average, and 0.5 eV too high on germanium. Barriers for holes were 0.7 eV too high on average, and Al₂O₃'s and HfO₂'s on silicon 0.9 to 2.3 eV too high. Nine of the alloy channels weren't compared, SiGe among them. The channel's gap, which the barrier for electrons subtracts, is unchecked, as are the density, the permittivity and the bonds.", "properties": {}}, "caveats": ["The potential feels no long-range field, and it sets where the ions near the interface end up, and so the interface's dipole. Melting eight pairs again in r²SCAN moved their mean barriers by up to 0.7 eV, and the standard errors leave that out.", "A stack has a gap if r²SCAN gives it over 0.3 eV at its one k-point. The others are averaged in, and the mean is unsound if they are the majority.", "By our own rule, a cell is partly crystallised if its cations' strongest Bragg peak is over half a perfect crystal's. Glassy ones have 0.15 to 0.4 of it, and some lie between.", "The hybrid's gaps of these glasses can miss those of real films by about 2 eV either way. Silica's is 9.9 eV against a measured 8.9 (Afanas'ev and Stesmans, 2000)."], "against_photoemission": "This very pair wasn't compared. In the check's MgO on Si, the insulator's conduction edge over the channel's valence edge is 0.80 eV below one group's measured value, and the barrier for holes is 0.31 eV above what follows from that group's gap of the insulator. This design may miss by another amount.", "percent_of_stacks_with_a_gap": 90.0, "channel_gap_ev": 1.117, "values": {"electron_barrier_ev": 1.665, "hole_barrier_ev": 3.286, "insulator_gap_ev": 6.068, "density_g_cm3": 2.866, "optical_permittivity": 2.799}, "standard_errors_of_sampling": {"electron_barrier_ev": 0.144, "hole_barrier_ev": 0.141, "insulator_gap_ev": 0.128, "density_g_cm3": 0.036, "optical_permittivity": 0.017}, "standard_deviation_between_stacks_ev": 0.392, "with_the_glass_edges_from": {"r2scan": {"electron_barrier_ev": 0.937, "hole_barrier_ev": 1.452}, "hse06": {"electron_barrier_ev": 1.103, "hole_barrier_ev": 2.278}, "dielectric_dependent_pbe0_at_rest": {"electron_barrier_ev": 1.748, "hole_barrier_ev": 3.382}}, "partly_crystallised_but_counted_with_the_rest": {"stacks": "0 of 10", "cells_of_the_glass": "0 of 6"}, "definitions": "The barrier for holes is the channel's valence edge less the insulator's, and that for electrons is the insulator's conduction edge less the channel's. By our own rule, the glass's valence edge passes over one filled level for every 20 anions, which in oxides usually puts it 0.2 to 0.7 eV under the highest, and with nitrogen can put it further. Its conduction edge passes over up to as many empty levels that are spread over fewer than ten atoms.", "run_times": ["r²SCAN and HSE06 on the channel's crystal in our DFT code (8 atoms): 26 s on 16 vCPUs (Intel Xeon).", "melt, quench and vibrations of the glass with PET-MAD, 6 runs (126 atoms): 2,616 to 4,400 s each on 4 vCPUs (AMD EPYC).", "r²SCAN relaxation of the glass in our DFT code, 6 runs (126 atoms): 61 to 354 s each on 16 vCPUs (AMD EPYC, Intel Xeon).", "levels of the glass in our DFT code, once with HSE06 and twice with dielectric-dependent PBE0, 6 runs (126 atoms): 252 to 393 s each on 16 vCPUs (AMD EPYC, Intel Xeon).", "melt and quench of the insulator on the channel with PET-MAD, 10 runs (251 atoms): 1,378 to 1,788 s each on 16 vCPUs (AMD EPYC).", "r²SCAN relaxation of the stack in our DFT code, 10 runs (251 atoms): 93 to 229 s each on 16 vCPUs (AMD EPYC, Intel Xeon)."]}